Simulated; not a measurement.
{"formula": "Ti2V2Al", "space_group": "C2/m", "property": "Bader charges", "method": {"name": "r²SCAN, with Bader's analysis of the density", "program": "our DFT code", "known_error": "In our tests on over 100 crystals, our DFT code's and VASP's mean charges of an element differed by 0.01 e in the median, and by about 0.3 e at most, in perchlorates, where our DFT code's match a calculation with all the electrons."}, "notes": ["A Bader charge is not an oxidation state: in a salt it's usually smaller, and in an alloy it also counts how the atoms share the space.", "Our own script averages the atoms' charges, and gives any maximum of the density on a bond between two like atoms of a non-metal or metalloid to those atoms.", "Electrons between the atoms, as in an electride, count as an atom's unless the density has a maximum there.", "The remaining notes are on the crystal's structure and ground state.", "r²SCAN can give a metal moments that are too large, or that the real one lacks, and can choose the wrong order."], "caution": "The crystal's structure or ground state is in some doubt; see the notes after the results.", "values": {"mean_charges_e": {"Ti": 0.74, "V": -0.3, "Al": -0.9}, "mean_basin_volumes_Å3": {"Ti": 13.0, "V": 16.0, "Al": 20.3}}, "structure": {"cell": {"a": 12.976, "b": 4.349, "c": 2.793, "beta": 96.61}, "sites": [["Ti", "4i", 0.3909, 0, 0.5523], ["V", "4i", 0.2041, 0, 0.8318], ["Al", "2a", 0, 0, 0]], "relaxed_in": "r²SCAN", "starting_structure": "a calculated one from the Alexandria database"}, "ground_state": {"method": "r²SCAN", "program": "our DFT code", "energy_above_hull_meV_per_atom": 67, "magnetic_order": "antiferromagnetic"}, "notes_on_the_results": {"notes": ["The remaining notes are on the crystal's structure and ground state.", "Another structure of this formula, one built by analogy with a form of Ti₂V₂Rh, in space group I4/mmm, lies 27 meV per atom below the crystal."]}, "run_times": {"this_property": ["Our DFT code, r²SCAN single point with Bader charges (10 atoms, 576 k-points, spin-polarised): 61 s on 16 vCPUs (Intel Xeon)."]}}